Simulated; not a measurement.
{"formula": "Na2SrZn2S4", "space_group": "C2/m", "property": "band gap", "method": {"name": "HSE06, without phonons or spin–orbit coupling, but for the values that name the coupling", "program": "dft", "known_error": "In our tests on 150 semiconductors to which it gave 1 to 4 eV, HSE06 missed the measured gap by 0.3 eV on average, and was up to about 1 eV too narrow in ionic ones."}, "notes": ["Coordinates of k are in the reciprocal axes of the conventional cell."], "structure": {"cell": {"a": 13.469, "b": 4.006, "c": 10.335, "beta": 130.65}, "sites": [["Na", "4i", 0.1664, 0, 0.7858], ["Sr", "2a", 0, 0, 0], ["Zn", "4i", 0.3507, 0, 0.6431], ["S", "4i", 0.2573, 0, 0.356], ["S", "4i", 0.4296, 0, 0.1345]], "relaxed_in": "r²SCAN", "starting_structure": "a calculated one from the Alexandria database"}, "values": {"band_gap_eV": 3.31, "gap_type": "indirect, but nearly direct", "valence_top_at": "zone-boundary point k = (0, 0, 0.5)", "conduction_bottom_at": "Γ", "least_direct_gap_eV": 3.33, "least_direct_gap_at": "Γ", "band_gap_with_spin_orbit_eV": 3.31}, "ground_state": {"method": "r²SCAN", "program": "dft", "energy_above_hull_meV_per_atom": 45, "band_gap_eV": 2.75, "magnetic_order": "none"}, "notes_on_the_results": {"notes": ["Spin–orbit coupling doesn't change the gap in r²SCAN on this structure, and so is taken not to change HSE06's."]}, "run_times": {"this_property": ["HSE06 single point with band energies (9 atoms, 60 k-points, bands at 3 k-points): 18 s on 16 vCPUs (Intel Xeon).", "r²SCAN+SOC single point with band energies (9 atoms, 48 k-points, with a search for the band edges over many further k-points): 10 s on 16 vCPUs (Intel Xeon).", "Together these used 7.5 vCPU-minutes.", "Of these, the runs added for a study of the band edges with spin–orbit coupling (methods run: r²SCAN+SOC) used 2.7 vCPU-minutes.", "A calculation may also rest on runs that weren't added for it."]}}